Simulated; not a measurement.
{"formula": "Sb2SeS2", "space_group": "R-3m", "property": "band gap under pressure", "method": {"name": "r²SCAN+rVV10, from cells of slightly less and more volume with the shape and atoms relaxed, at 0 K", "program": "dft", "known_error": "In our tests of r²SCAN on nine mostly stiff crystals without moments, the gap's dE/d ln V was on average 1.0 eV from the measured one and its dE/dP 7 meV per GPa, though a soft crystal's error per GPa can be many times that."}, "notes": ["Its molecules, chains or layers are only weakly bound to one another, so the modulus, and any slope per GPa, is rough.", "The slopes leave out spin–orbit coupling, which can change them.", "The remaining notes are on the crystal's structure and ground state.", "Without spin–orbit coupling, a narrow gap in r²SCAN+rVV10 of a compound of Sb, Te, Hg or Tl can be too wide as well as too narrow.", "With spin–orbit coupling a gap in r²SCAN+rVV10 is usually too narrow, so it needn't be nearer the real one than the gap without."], "structure": {"cell": {"a": 3.938, "c": 28.288}, "sites": [["Sb", "6c", 0, 0, 0.4013], ["Se", "3a", 0, 0, 0], ["S", "6c", 0, 0, 0.2158]], "relaxed_in": "r²SCAN+rVV10", "starting_structure": "a calculated one from the Open Quantum Materials Database"}, "values": {"gap_slope_with_pressure_meV_per_GPa": -139, "gap_slope_with_log_volume_eV": 4.39, "least_direct_gap_slope_with_log_volume_eV": 4.39, "hydrostatic_bulk_modulus_GPa": 31.6}, "ground_state": {"method": "r²SCAN+rVV10", "program": "dft", "energy_above_hull_meV_per_atom": 76, "band_gap_eV": 0.65, "band_gap_with_spin_orbit_eV": 0.54, "magnetic_order": "none"}, "notes_on_the_results": {"notes": ["With 2% less and more volume (steps of 0.02 in ln V), and the shape and atoms relaxed, the pressure changes by +0.70 and −0.56 GPa, which is a bulk modulus of 31.6 GPa. Each 1% of volume changes a by 0.15% and c by 0.70%.", "The r²SCAN+rVV10 gap changes by −90 meV when squeezed and by +85 meV when stretched, so dE/d ln V is 4.39 eV and dE/dP is −139.1 meV per GPa.", "The gap stays direct, so the least direct gap has nearly the same slope."]}, "run_times": {"this_property": ["r²SCAN+rVV10 relaxation in a fixed cell, 7 runs (5 atoms, 392 k-points): from 4 s (1 step) to 12 s (4 steps) on 16 vCPUs (AMD EPYC), summing to 56 s.", "r²SCAN+rVV10 single point with band energies, 3 runs (5 atoms, 242 k-points): from 9 s (bands at 28 k-points) to 10 s (bands at 39 k-points) on 4 vCPUs (AMD EPYC), summing to 28 s.", "Together these used 17 vCPU-minutes."]}}